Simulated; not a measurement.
{"formula": "CdAl4P4Se", "space_group": "R3m", "property": "electronic permittivity and Born charges", "method": {"name": "HSE06 perturbation theory, with the ions held, on the structure from r²SCAN", "program": "dft", "known_error": "In our tests of HSE06 on 19 crystals without moments, the electronic permittivity was typically 2% from the measured one, and at worst 35% too low."}, "notes": ["Those differ slightly, which adds to the error of any difference between the runs, and can by itself fail a check.", "The indices and the reflectance, at normal incidence, hold well below the gap and above the vibrations, and the polarisability is by Clausius and Mossotti's relation. A single permittivity is a mean over directions, and the single index and the reflectance follow from the mean electronic permittivity. The principal indices are listed lowest first, and the birefringence is their spread.", "Tensors have x along a and y in the plane of a and b, and a Born tensor is that of the atom at its site's listed position, with a row for each direction of the field. An element's sites are numbered in the structure's order.", "The structure's stability wasn't tested in HSE06.", "The remaining notes are on the crystal's structure and ground state.", "The gap in r²SCAN is typically 20 to 30% too narrow, by our tests."], "caution": "Some of these results are doubtful; see the notes after them.", "values": {"electronic_permittivity": 7.07, "refractive_index": 2.66, "principal_refractive_indices": [2.639, 2.639, 2.697], "birefringence": 0.058, "reflectance_below_the_gap": 0.205, "electronic_polarisability_Å3_per_formula_unit": 34.9, "electronic_permittivity_tensor": [[6.96, 0, 0], [0, 6.96, 0], [0, 0, 7.27]], "born_charges_e": [{"site": "Cd", "mean": 2.03, "tensor": [[1.92, 0, 0], [0, 1.92, 0], [0, 0, 2.24]]}, {"site": "Al1", "mean": 2.26, "tensor": [[2.26, 0, 0], [0, 2.26, 0], [0, 0, 2.25]]}, {"site": "Al2", "mean": 2.23, "tensor": [[2.3, 0, 0], [0, 2.3, 0], [0, 0, 2.1]]}, {"site": "Al3", "mean": 2.43, "tensor": [[2.28, 0, 0], [0, 2.28, 0], [0, 0, 2.73]]}, {"site": "Al4", "mean": 2.28, "tensor": [[2.28, 0, 0], [0, 2.28, 0], [0, 0, 2.27]]}, {"site": "P1", "mean": -2.15, "tensor": [[-2.34, 0, 0], [0, -2.34, 0], [0, 0, -1.77]]}, {"site": "P2", "mean": -2.28, "tensor": [[-2.32, 0, 0], [0, -2.32, 0], [0, 0, -2.21]]}, {"site": "P3", "mean": -2.28, "tensor": [[-2.29, 0, 0], [0, -2.29, 0], [0, 0, -2.26]]}, {"site": "P4", "mean": -2.27, "tensor": [[-2.28, 0, 0], [0, -2.28, 0], [0, 0, -2.27]]}, {"site": "Se", "mean": -2.24, "tensor": [[-1.82, 0, 0], [0, -1.82, 0], [0, 0, -3.08]]}]}, "structure": {"cell": {"a": 3.923, "c": 49.153}, "sites": [["Cd", "3a", 0, 0, 0], ["Al", "3a", 0, 0, 0.1938], ["Al", "3a", 0, 0, 0.3992], ["Al", "3a", 0, 0, 0.5909], ["Al", "3a", 0, 0, 0.7965], ["P", "3a", 0, 0, 0.0507], ["P", "3a", 0, 0, 0.2423], ["P", "3a", 0, 0, 0.4477], ["P", "3a", 0, 0, 0.845], ["Se", "3a", 0, 0, 0.6396]], "relaxed_in": "r²SCAN", "starting_structure": "a calculated one, made by putting other elements into a structure from the Materials Project or the Crystallography Open Database and relaxing it with the learned potential PET-OMat"}, "ground_state": {"method": "r²SCAN", "program": "dft", "energy_above_hull_meV_per_atom": 32, "magnetic_order": "none"}, "notes_on_the_results": {"notes": ["The field's k-mesh was a little too coarse. So HSE06's response is corrected by two thirds of the change that r²SCAN shows from that mesh to a converged one, since HSE06's electronic permittivity changed by about that share in our tests. Uncorrected, the mean electronic permittivity is 7.04."]}, "run_times": {"this_property": ["HSE06 single point (10 atoms, 25 k-points): 11 s on 16 vCPUs (AMD EPYC).", "HSE06 DFPT permittivity and Born charges with their ground state (10 atoms, 25 k-points): 7.4 min on 16 vCPUs (AMD EPYC).", "HSE06 DFPT permittivity and Born charges with their ground state (10 atoms, 100 k-points): 24 min on 32 vCPUs (AMD EPYC).", "r²SCAN DFPT permittivity and Born charges with their ground state (10 atoms, 25 k-points): 49 s on 4 vCPUs (AMD EPYC).", "r²SCAN DFPT permittivity and Born charges with their ground state (10 atoms, 100 k-points): 58 s on 16 vCPUs (AMD EPYC).", "r²SCAN DFPT permittivity and Born charges with their ground state (10 atoms, 100 k-points, further k-points of its own for the field's response): 23 s on 16 vCPUs (AMD EPYC).", "Together these used 15 vCPU-hours."]}}